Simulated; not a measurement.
{"formula": "K2La(NO3)5·2H2O", "space_group": "Fdd2", "property": "band gap", "method": {"name": "HSE06, without phonons or spin–orbit coupling, but for the values that name the coupling", "program": "dft", "known_error": "In our tests on crystals other than halides to which it gave 4 to 6 eV, HSE06 missed 14 measured band gaps by 0.4 eV on average, nearly always too narrow, and 28 edges of absorption by as much, either way."}, "notes": ["The nitrate ion also absorbs light near 4.1 eV, by an excitation within the ion, which a band gap leaves out (in water at 303 nm: Holliman et al., 2017, Sci. Rep. 7, 11105).", "HSE06's band edges were sought on its k-mesh, at points where the ground state's bands lie at or near their edges, and where its own levels pointed to a narrower gap. So a place that symmetry doesn't fix is usually taken from those bands, and is only rough.", "Coordinates of k are in the reciprocal axes of the conventional cell."], "structure": {"cell": {"a": 11.292, "b": 21.328, "c": 12.326}, "sites": [["K", "16b", 0.057, 0.1022, 0], ["La", "8a", 0, 0, 0.5161], ["N", "8a", 0, 0, 0.7704], ["N", "16b", 0.0131, 0.2403, 0.3268], ["N", "16b", 0.0582, 0.0748, 0.3065], ["H", "16b", 0.0335, 0.3527, 0.9742], ["H", "16b", 0.067, 0.1418, 0.556], ["O", "8a", 0, 0, 0.8704], ["O", "16b", 0.0101, 0.3761, 0.0386], ["O", "16b", 0.0264, 0.2111, 0.7801], ["O", "16b", 0.0417, 0.4546, 0.2173], ["O", "16b", 0.0468, 0.4386, 0.8353], ["O", "16b", 0.0634, 0.2996, 0.858], ["O", "16b", 0.078, 0.1026, 0.221], ["O", "16b", 0.1093, 0.3089, 0.6191], ["O", "16b", 0.119, 0.2321, 0.3412]], "relaxed_in": "r²SCAN", "starting_structure": "a calculated one from the Materials Project"}, "values": {"band_gap_eV": 5.62, "gap_type": "direct", "valence_top_at": "near k = (0.31, 0, 0)", "conduction_bottom_at": "near k = (0.31, 0, 0)", "least_direct_gap_eV": 5.62, "band_gap_with_spin_orbit_eV": 5.62}, "ground_state": {"method": "r²SCAN", "program": "dft", "energy_above_hull_meV_per_atom": 0, "band_gap_eV": 4.12, "magnetic_order": "none"}, "notes_on_the_results": {"notes": ["The valence bands are as high at Γ, to within 0.01 eV.", "Spin–orbit coupling doesn't change the gap in r²SCAN on this structure, and so is taken not to change HSE06's."]}, "run_times": {"this_property": ["HSE06 single point with band energies (58 atoms, 9 k-points, bands at 5 k-points): 93 s on 16 vCPUs (AMD EPYC).", "r²SCAN+SOC single point with band energies (58 atoms, 16 k-points, with a search for the band edges over many further k-points): 4.4 min on 16 vCPUs (AMD EPYC).", "Together these used 95 vCPU-minutes.", "Of these, the runs added for a study of the band edges with spin–orbit coupling (methods run: r²SCAN+SOC) used 70 vCPU-minutes.", "A calculation may also rest on runs that weren't added for it."]}}